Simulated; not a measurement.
{"formula": "CaAuP", "space_group": "P6_3/mmc", "property": "optical response and colour of a metal", "method": {"name": "r²SCAN", "program": "dft", "known_error": "In our tests on 21 metals, its reflectance near 633 nm missed the measured one by 4 percentage points in the median, but by 19 to 28 in copper, TiN and AuAl₂, and in an earlier test by 38 in VN."}, "notes": ["The spectrum is that of independent particles, without local fields or spin–orbit coupling. The free electrons' damping isn't calculated, but taken as 0.1 eV. The transitions between bands are smeared by 0.1 eV, and their lifetimes, which would smooth peaks and dips, are left out.", "A reflectance is a flat surface's at normal incidence, and the colour is that of its mirror reflection in daylight. They and ε are means over polarisations. The film is free-standing and has that mean ε, and the sunlight is AM1.5G. The sphere is far smaller than the wavelength, and a value for a range is a mean over photon energy.", "r²SCAN puts the filled d bands of Au too high, so any transitions from them begin too low, in a true metal by some tenths of an eV."], "caution": "Some of these results are doubtful; see the notes after them.", "structure": {"cell": {"a": 4.263, "c": 7.93}, "sites": [["Ca", "2a", 0, 0, 0], ["Au", "2c", "1/3", "2/3", 0.25], ["P", "2d", "1/3", "2/3", 0.75]], "relaxed_in": "r²SCAN", "starting_structure": "a measured one from the Crystallography Open Database"}, "values": {"unscreened_plasma_energy_of_free_electrons_eV": null, "polarisation_of_plasmon_and_onset": "none, as they are those of the mean ε", "lowest_plasmon_eV": null, "interband_onset_eV": null, "reflectance_percent": {"450 nm": 43, "550 nm": 48, "633 nm": 48, "650 nm": 46}, "permittivity_at_633_nm": {"ε1": 20, "ε2": 17}, "interband_ε2": {"0.5 eV": 12, "0.75 eV": 12, "1 eV": 7.2, "1.25 eV": 5.8, "1.5 eV": 5.0, "2 eV": 18, "3 eV": 13, "5 eV": 7.5}, "colour_CIELAB": {"L*": 74, "a*": -1, "b*": 5, "C*": 5}, "sunlight_absorbed_by_an_opaque_piece_percent": 59, "daylight_through_a_10_nm_film_percent": 24, "width_of_hyperbolic_range_eV": 0.0, "absorption_of_a_small_sphere_in_water_um2_per_um3": {"400 to 700 nm": 12, "700 to 1350 nm": 2.5}, "mean_interband_ε2_from_800_to_2500_nm": 8.4}, "ground_state": {"method": "r²SCAN", "program": "dft", "energy_above_hull_meV_per_atom": 0, "magnetic_order": "none"}, "notes_on_the_results": {"notes": ["In this method it is a semimetal, whose few free carriers depend on how the Fermi level is smeared. Their plasma energy comes out about 1.3 eV (1.5 across c and 0.6 along c), which is too rough to count as a value, and the plasmon gets none either.", "Up to 8 eV, the mean ε₂ of the transitions between bands has local peaks of 14 at 0.6 eV and 19 at 2.2 eV. It is already over 1 at 0.3 eV, the lowest energy that is looked at, so no onset is given.", "At 633 nm, depending on the polarisation, it reflects 45% across c and 52% along c, a contrast of 7 points.", "The absorption of a small sphere of it in water has no strong, clear peak between 0.5 and 5 eV, but rises to 47 μm² per μm³ by 5 eV. The sphere's plasmon needs ε₁ near −3.5 and a small ε₂.", "From 4.92 eV to 7.47 eV, ε₁ is negative for one polarisation and positive for another, and that is the widest of several such stretches. But to count as hyperbolic it has to be larger in size than ε₂ in both, and no such range is 0.05 eV wide. Within that stretch it comes nearest at 5.48 eV, where ε is −2.3 + 7.5i across c and 2.8 + 8.8i along c."]}, "run_times": {"this_property": ["r²SCAN single point with independent-particle optics (6 atoms, 600 k-points, 47 empty bands): 5.7 min on 4 vCPUs (AMD EPYC)."]}}